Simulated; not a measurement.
{"formula": "InS", "space_group": "R3m", "property": "electronic permittivity and Born charges", "method": {"name": "HSE06 perturbation theory, with the ions held, on the structure from r²SCAN+rVV10", "program": "dft", "known_error": "In our tests of HSE06 on 19 crystals without moments, the electronic permittivity was typically 2% from the measured one, and at worst 35% too low."}, "notes": ["The indices and the reflectance, at normal incidence, hold well below the gap and above the vibrations, and the polarisability is by Clausius and Mossotti's relation. A single permittivity is a mean over directions, and the single index and the reflectance follow from the mean electronic permittivity. The principal indices are listed lowest first, and the birefringence is their spread.", "Tensors have x along a and y in the plane of a and b, and a Born tensor is that of the atom at its site's listed position, with a row for each direction of the field. An element's sites are numbered in the structure's order.", "The structure's stability wasn't tested in HSE06.", "The remaining notes are on the crystal's structure and ground state.", "The gap in r²SCAN+rVV10 is typically 20 to 30% too narrow, by our tests."], "caution": "Some of these results are doubtful; see the notes after them.", "structure": {"cell": {"a": 3.869, "c": 24.354}, "sites": [["In", "3a", 0, 0, 0], ["In", "3a", 0, 0, 0.1146], ["S", "3a", 0, 0, 0.2853], ["S", "3a", 0, 0, 0.4959]], "relaxed_in": "r²SCAN+rVV10", "starting_structure": "a calculated one from the Open Quantum Materials Database"}, "values": {"electronic_permittivity": 6.03, "refractive_index": 2.46, "principal_refractive_indices": [2.351, 2.506, 2.506], "birefringence": 0.155, "reflectance_below_the_gap": 0.177, "electronic_polarisability_Å3_per_formula_unit": 7.87, "electronic_permittivity_tensor": [[6.28, 0, 0], [0, 6.28, 0], [0, 0, 5.53]], "born_charges_e": [{"site": "In1", "mean": 2.05, "tensor": [[2.46, 0, 0], [0, 2.46, 0], [0, 0, 1.23]]}, {"site": "In2", "mean": 2.05, "tensor": [[2.44, 0, 0], [0, 2.44, 0], [0, 0, 1.28]]}, {"site": "S1", "mean": -2.04, "tensor": [[-2.44, 0, 0], [0, -2.44, 0], [0, 0, -1.25]]}, {"site": "S2", "mean": -2.06, "tensor": [[-2.46, 0, 0], [0, -2.46, 0], [0, 0, -1.27]]}]}, "ground_state": {"method": "r²SCAN+rVV10", "program": "dft", "energy_above_hull_meV_per_atom": 14, "magnetic_order": "none"}, "notes_on_the_results": {"notes": ["Those differ slightly, which adds to the error of any difference between the runs, and can by itself fail a check.", "The field's k-mesh was a little too coarse. So HSE06's response is corrected by two thirds of the change that r²SCAN shows from that mesh to a converged one, since HSE06's electronic permittivity changed by about that share in our tests. Uncorrected, the mean electronic permittivity is 5.93.", "Where the gap without exact exchange is narrow or closed, as it is here, HSE06's electronic permittivity can be far off.", "The remaining notes are on the crystal's structure and ground state.", "The crystal lies 14 meV per atom above another structure of this formula, a measured one (COD 1540925) in space group Pnnm."]}, "run_times": {"this_property": ["HSE06 single point (4 atoms, 100 k-points): 13 s on 16 vCPUs (Intel Xeon).", "HSE06 DFPT permittivity and Born charges with their ground state (4 atoms, 100 k-points): 5.7 min on 16 vCPUs (Intel Xeon).", "r²SCAN DFPT permittivity and Born charges with their ground state (4 atoms, 100 k-points): 76 s on 4 vCPUs (Intel Xeon).", "r²SCAN DFPT permittivity and Born charges with their ground state (4 atoms, 256 k-points, 1,372-point k-mesh for the density and further k-points of its own for the field's response): 77 s on 4 vCPUs (AMD EPYC).", "Together these used 1.7 vCPU-hours."]}}